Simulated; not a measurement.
{"formula": "V2WMn", "space_group": "P4/mmm", "property": "optical response and colour of a metal", "method": {"name": "r²SCAN", "program": "dft", "known_error": "In our tests on 21 metals, its reflectance near 633 nm missed the measured one by 4 percentage points in the median, but by 19 to 28 in copper, TiN and AuAl₂, and in an earlier test by 38 in VN."}, "notes": ["The spectrum is that of independent particles, without local fields or spin–orbit coupling. The free electrons' damping isn't calculated, but taken as 0.1 eV. The transitions between bands are smeared by 0.1 eV, and their lifetimes, which would smooth peaks and dips, are left out.", "A reflectance is a flat surface's at normal incidence, and the colour is that of its mirror reflection in daylight. They and ε are means over polarisations. The film is free-standing and has that mean ε, and the sunlight is AM1.5G. The sphere is far smaller than the wavelength, and a value for a range is a mean over photon energy.", "These are the figures of the magnetic order that is given, and can change much with that order. The plasma energy and colour can be far off if the moments are false.", "The lowest plasmon is taken as the first energy at which ε₁ rises through zero with an ε₂ under 2, or under 5 if that zero is sharp. The strongest peak of energy loss can lie far higher. Over 8 eV ε₁ often grazes zero, so the plasmon can be many eV wide, and another zero could have counted. Its energy hasn't been tested against measurement.", "The remaining notes are on the crystal's structure and ground state.", "r²SCAN can give a metal moments that are too large, or that the real one lacks, and can choose the wrong order."], "values": {"unscreened_plasma_energy_of_free_electrons_eV": 4.42, "least_unscreened_plasma_energy_over_polarisations_eV": 2.76, "polarisation_of_plasmon_and_onset": "across c", "lowest_plasmon_eV": 15.67, "interband_onset_eV": null, "reflectance_percent": {"450 nm": 57, "550 nm": 56, "633 nm": 60, "650 nm": 60}, "permittivity_at_633_nm": {"ε1": 0.83, "ε2": 31}, "interband_ε2": {"0.5 eV": 54, "0.75 eV": 39, "1 eV": 36, "1.25 eV": 37, "1.5 eV": 40, "2 eV": 29, "3 eV": 23, "5 eV": 14}, "colour_CIELAB": {"L*": 80, "a*": 3, "b*": 0, "C*": 3}, "sunlight_absorbed_by_an_opaque_piece_percent": 39, "daylight_through_a_10_nm_film_percent": 16, "width_of_hyperbolic_range_eV": 0.0, "absorption_of_a_small_sphere_in_water_um2_per_um3": {"400 to 700 nm": 9.8, "700 to 1350 nm": 3.4}, "mean_interband_ε2_from_800_to_2500_nm": 39}, "structure": {"cell": {"a": 3.031, "c": 6.066}, "sites": [["V", "2g", 0, 0, 0.2534], ["W", "1c", 0.5, 0.5, 0], ["Mn", "1d", 0.5, 0.5, 0.5]], "relaxed_in": "r²SCAN", "starting_structure": "a calculated one from the Alexandria database"}, "ground_state": {"method": "r²SCAN", "program": "dft", "energy_above_hull_meV_per_atom": 49, "magnetic_order": "antiferromagnetic"}, "notes_on_the_results": {"notes": ["The free electrons' plasma energy is 4.42 eV (5.0 across c and 2.8 along c). The plasmon is given for light polarised across c, where the crystal conducts best. That polarisation's ε₁ first rises through zero at 1.02 eV, but with an ε₂ of 37 that is too damped to count as a plasmon. The lowest zero that is sharp, or has little loss, is the plasmon at 15.67 eV.", "For light polarised across c, the ε₂ of the transitions between bands is already over 1 at 0.3 eV, the lowest energy that is looked at, so no onset is given. A clear window, in which it stays under 1 just above the plasmon, is looked for only where the plasmon lies under 5 eV.", "At 633 nm, depending on the polarisation, it reflects 58% across c and 63% along c, a contrast of 5 points.", "The absorption of a small sphere of it in water has no strong, clear peak between 0.5 and 5 eV, but rises to 35 μm² per μm³ by 5 eV. The sphere's plasmon needs ε₁ near −3.5 and a small ε₂.", "From 2.67 eV to 3.77 eV, ε₁ is negative for one polarisation and positive for another, and that is the widest of several such stretches. But to count as hyperbolic it has to be larger in size than ε₂ in both, and no such range is 0.05 eV wide. Within that stretch it comes nearest at 3.59 eV, where ε is −2.9 + 21i across c and 3.1 + 23i along c."]}, "run_times": {"this_property": ["r²SCAN single point with independent-particle optics (8 atoms, 768 k-points, 192-point k-mesh for the optics, 132 bands, k·p interpolation between the k-points, spin-polarised): 2.8 min on 4 vCPUs (Intel Xeon)."]}}